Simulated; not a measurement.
{"material": "amorphous Hf₇₇Nb₂₃ oxide", "nominal_atomic_percent": {"Hf": 24.72, "Nb": 7.38, "O": 67.9}, "how_its_cells_were_made": "The learned potential PET-MAD-S 1.6 cooled 6 melts of about 102 atoms (starting temperature 4100 to 4400 K) at 89 to 98 K/ps, with its pressure corrected to DFT's, to 45% of their starting temperature, and then to 300 K in a few ps. VASP, in r²SCAN+rVV10 without spin, then relaxed each glass's atoms and volume at 0 K. Springs kept the hot anions from pairing. So fast a quench leaves more disorder than a real glass has, and the composition may really crystallise or unmix.", "cell": "Number 6 of 6. One cell's values scatter about the glass's.", "atoms_in_the_cell": {"Hf": 25, "Nb": 8, "O": 70}, "structure": {"method": "A learned potential's quench, last relaxed in r²SCAN+rVV10 by our DFT code.", "cubic_cell_side_angstrom": 10.782, "positions_angstrom": {"Hf": [[8.57, 4.2, 5.87], [2.99, 1.79, 7.76], [9.47, 9.02, 10.02], [4.06, 9.85, 9.95], [0.6, 5.42, 3.13], [9.11, 7.64, 2.81], [6.9, 10.03, 4.63], [2.95, 6.83, 7.85], [7.29, 0.16, 7.87], [5.74, 6.83, 9.9], [5.2, 2.98, 9.74], [5.29, 2.08, 5.29], [8.62, 5.68, 8.99], [0.25, 6.97, 6.18], [0.99, 9.97, 7.3], [4.31, 10.75, 2.74], [2.94, 4.56, 5.03], [2.86, 8.21, 4.29], [5.81, 4.7, 7.12], [10.04, 10.09, 4.69], [0.83, 1.08, 10.16], [8.04, 7.9, 6.78], [7.83, 4.79, 1.5], [4.51, 9.78, 6.67], [6.89, 9.89, 1.02]], "Nb": [[2.93, 6.41, 1.05], [8.14, 1.91, 10.6], [8.3, 1.84, 3.06], [2.81, 3.11, 1.95], [0.36, 2.52, 5.25], [1.11, 4.78, 9.6], [1.14, 9.25, 1.29], [5.89, 5.66, 3.77]], "O": [[10.38, 6.86, 4.2], [9.81, 2.0, 9.91], [10.06, 4.68, 9.95], [6.1, 4.35, 2.43], [9.68, 5.72, 2.05], [5.21, 4.94, 9.13], [10.11, 1.61, 3.82], [0.26, 7.97, 0.33], [8.32, 8.44, 4.52], [3.87, 5.44, 6.71], [5.85, 8.7, 10.62], [8.44, 10.71, 5.97], [2.62, 9.7, 2.74], [4.25, 7.9, 8.89], [9.22, 6.1, 6.67], [6.88, 1.83, 9.04], [3.7, 0.97, 6.09], [8.08, 9.19, 8.31], [5.51, 10.23, 8.44], [1.16, 1.15, 8.12], [9.8, 2.71, 6.51], [1.14, 5.47, 7.8], [4.7, 3.01, 7.6], [1.24, 8.93, 5.22], [8.04, 10.72, 10.15], [1.8, 7.17, 2.57], [2.99, 8.24, 0.58], [8.43, 8.59, 1.08], [8.1, 3.47, 3.94], [6.78, 3.07, 6.1], [9.57, 7.36, 8.9], [6.07, 0.43, 6.22], [7.79, 4.31, 7.82], [6.86, 6.69, 8.11], [6.85, 5.67, 5.47], [4.85, 4.06, 4.8], [7.54, 6.06, 10.68], [10.61, 10.54, 0.67], [1.47, 4.9, 0.98], [6.07, 9.53, 2.78], [0.56, 0.54, 5.71], [2.18, 10.41, 10.71], [3.55, 8.05, 6.24], [1.87, 6.24, 5.01], [7.32, 1.12, 1.43], [4.4, 9.77, 4.56], [1.34, 7.96, 7.65], [10.41, 4.4, 4.83], [4.5, 6.86, 3.85], [6.36, 1.25, 3.82], [3.09, 4.94, 2.81], [4.06, 3.33, 0.62], [6.99, 3.52, 10.77], [3.96, 1.35, 9.47], [4.87, 10.78, 0.83], [2.06, 3.1, 6.17], [2.95, 10.17, 7.99], [6.33, 8.73, 6.17], [4.73, 6.21, 0.81], [10.6, 9.16, 2.87], [8.89, 2.95, 1.52], [2.56, 6.1, 9.86], [1.85, 3.14, 9.36], [3.75, 1.88, 3.15], [9.98, 8.73, 6.43], [7.34, 6.49, 2.81], [8.46, 10.66, 3.36], [1.49, 3.48, 3.71], [1.55, 2.09, 1.09], [10.7, 10.11, 8.96]]}}, "density": {"method": "The volume that VASP's r²SCAN+rVV10 gave after the learned potential's quench.", "known_error": "It was 4% from the measured density (root mean square) in 45 oxide glasses and dense films.", "g_per_cm3": 8.38}, "thermal_conductivity": {"method": "Calculated by the harmonic theory of Allen and Feldman, in r²SCAN+rVV10 without spin, by our plane-wave PAW DFT code. That relaxed the cell's atoms again at its volume, to 0.003 eV/Å, and found its force constants by perturbation theory, at 500 eV and Γ. They were interpolated to 4×4×4 wavevectors, with the long-ranged forces of the Born charges. A mode's diffusivity sums its couplings to the others by the heat flux, and we gave that sum's delta function a Gaussian's standard deviation of 1.1 meV, which is four spacings of the lower half of the modes. The modes have Bose–Einstein statistics, and the structure is frozen at every temperature. Anharmonicity, the long free paths of sound waves, any electrons' heat and a film's interfaces are left out.", "known_error": "It usually reads low, and it failed its check on films. For about 55 bulk oxide glasses at room temperature, it gave a median 0.8 of the measured value, and 0.65 to 1.1 for eight in ten. About a quarter of those were measured as diffusivities, which we multiplied by our own heat capacities. For 19 oxide and nitride films the median was 0.8 too, but that range was 0.5 to 1.6, and it predicted the changes between one laboratory's films no better than assuming none. In–Zn and In–Ga–Zn oxides read 0.45 to 0.75, and no oxide of Hf or Zr could be checked. Other temperatures are nearly unchecked, and the cold values can be much lower still, as Si₃N₄'s was at 100 K.", "at_300_k_w_per_m_k": 0.85, "along_x_y_and_z_at_300_k_w_per_m_k": [0.882, 0.846, 0.822], "by_temperature_w_per_m_k": {"100 K": 0.406, "150 K": 0.567, "200 K": 0.691, "250 K": 0.783, "300 K": 0.85, "400 K": 0.936, "500 K": 0.984, "600 K": 1.01}}, "dielectric_response": {"method": "Perturbation theory in r²SCAN+rVV10 by our DFT code, on a shifted 2×2×2 mesh, with the ions' part from the harmonic modes at Γ. One soft mode can dominate that part in a cell.", "known_error": "These weren't themselves checked against measurements. In 356 oxide cells both constants were a median 2% above those of a method in VASP, whose static constant erred by about 25% against measured oxides. That one was 1.6 to 1.8 times too high for five of nine films with much La or Zr, and only 0.4 to 0.6 of the four highest measured constants, those of Nb₂O₅, SrTa₂O₆, LaLuO₃ and a bismuth borate.", "electronic_dielectric_constant": 4.65, "static_dielectric_constant": 24.9, "mean_born_charges_e": {"Hf": 5.16, "Nb": 5.55, "O": -2.48}}, "run_times": ["r²SCAN+rVV10 relaxation, perturbation theory with a field and Allen–Feldman sums in our DFT code (103 atoms): 783 s on 16 vCPUs (AMD EPYC)."]}